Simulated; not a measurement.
{"formula": "La2Fe5Co12", "space_group": "R-3m", "property": "Bader charges", "method": {"name": "r²SCAN, with Bader's analysis of the density", "program": "our DFT code", "known_error": "In our tests on over 100 crystals, our DFT code's and VASP's mean charges of an element differed by 0.01 e in the median, and by about 0.3 e at most, in perchlorates, where our DFT code's match a calculation with all the electrons."}, "notes": ["Sites are numbered by element in the order of the structure's list, and are given only where an element's atoms differ by 0.05 e or more.", "A Bader charge is not an oxidation state: in a salt it's usually smaller, and in an alloy it also counts how the atoms share the space.", "Our own script averages the atoms' charges, and gives any maximum of the density on a bond between two like atoms of a non-metal or metalloid to those atoms.", "Electrons between the atoms, as in an electride, count as an atom's unless the density has a maximum there.", "The remaining notes are on the crystal's structure and ground state.", "r²SCAN puts the magnetic metals Cr, Fe and Co too low in energy beside many of their compounds, so one that has been made can seem unstable, most of all where that element is among its competing phases.", "r²SCAN can give a metal moments that are too large, or that the real one lacks, and can choose the wrong order."], "structure": {"cell": {"a": 8.488, "c": 12.371}, "sites": [["La", "6c", 0, 0, 0.3446], ["Fe", "6c", 0, 0, 0.0947], ["Fe", "9d", 0.5, 0, 0.5], ["Co", "18f", 0.2824, 0, 0], ["Co", "18h", 0.1638, 0.8362, 0.1738]], "relaxed_in": "r²SCAN", "starting_structure": "a calculated one from the Alexandria database"}, "values": {"mean_charges_e": {"La": 1.42, "Fe": 0.1, "Co": -0.28}, "charges_of_unlike_sites_e": {"Fe1": 0.23, "Fe2": 0.01, "Co1": -0.23, "Co2": -0.33}, "mean_basin_volumes_Å3": {"La": 19.5, "Fe": 11.7, "Co": 13.3}}, "ground_state": {"method": "r²SCAN", "program": "our DFT code", "energy_above_hull_meV_per_atom": 126, "magnetic_order": "ferromagnetic"}, "run_times": {"this_property": ["Our DFT code, r²SCAN single point with Bader charges (19 atoms, 400 k-points, spin-polarised): 2.9 min on 16 vCPUs (Intel Xeon)."]}}